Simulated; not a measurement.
{"formula": "LaBiO2Cl2", "space_group": "P4mm", "property": "Bader charges", "method": {"name": "r²SCAN, with Bader's analysis of the density", "program": "our DFT code", "known_error": "In our tests on over 100 crystals, our DFT code's and VASP's mean charges of an element differed by 0.01 e in the median, and by about 0.3 e at most, in perchlorates, where our DFT code's match a calculation with all the electrons."}, "notes": ["A Bader charge is not an oxidation state: in a salt it's usually smaller, and in an alloy it also counts how the atoms share the space.", "Our own script averages the atoms' charges, and gives any maximum of the density on a bond between two like atoms of a non-metal or metalloid to those atoms.", "The values leave out spin–orbit coupling.", "The remaining notes are on the crystal's structure and ground state.", "With spin–orbit coupling a gap in r²SCAN is usually too narrow, so it needn't be nearer the real one than the gap without."], "values": {"mean_charges_e": {"La": 2.14, "Bi": 1.94, "O": -1.29, "Cl": -0.75}, "mean_basin_volumes_Å3": {"La": 18.4, "Bi": 19.0, "O": 12.5, "Cl": 26.5}}, "structure": {"cell": {"a": 4.016, "c": 7.152}, "sites": [["La", "1a", 0, 0, 0], ["Bi", "1b", 0.5, 0.5, 0.3457], ["O", "2c", 0.5, 0, 0.1871], ["Cl", "1a", 0, 0, 0.5603], ["Cl", "1b", 0.5, 0.5, 0.8362]], "relaxed_in": "r²SCAN", "starting_structure": "a calculated one from the Open Quantum Materials Database"}, "ground_state": {"method": "r²SCAN", "program": "our DFT code", "energy_above_hull_meV_per_atom": 30, "magnetic_order": "none"}, "notes_on_the_results": {"notes": ["The remaining notes are on the crystal's structure and ground state.", "The crystal lies 30 meV per atom above another structure of this formula, one from our own calculations in space group Imma.", "Without spin–orbit coupling, a wide gap in r²SCAN of an oxide of Bi is typically within about 10% of the measured edge of absorption."]}, "run_times": {"this_property": ["Our DFT code, r²SCAN single point with Bader charges (6 atoms, 384 k-points): 12 s on 4 vCPUs (Intel Xeon)."]}}